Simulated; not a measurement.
{"material": "amorphous SiO₂/largely crystalline HfO₂ with an oxide layer of 75% Tb and 25% P", "family": "dipole layers between amorphous silica and largely crystalline hafnia", "design": {"dopant": "Tb", "codopant": "P", "share": 25}, "added_cations_1e14_per_cm2": {"P": 1.81, "Tb": 5.44}, "method": "Learned potentials made this structure. NEP89 quenched the two films, and PET-MAD relaxed them, and then, with every mass set to 25 u, melted the middle of the stack at 5000 K, held it at 3200 K for 4.5 ps, cooled it to 1400 K in 9 ps and then to 100 K, and relaxed it. r²SCAN in our DFT code at 500 eV (PAW, Γ point, dipole correction) then relaxed it for up to 12 steps, towards 0.12 eV/Å. Atoms tagged 0 stayed where the potentials put them, and those tagged 2 moved as one body. The undoped stacks' and crystalline oxides' values were calculated beforehand in our DFT code, with the same PAW files. A threshold shift is the vacuum step of a blank, which is the same stack with a layer of HfO₂, less this stack's. The learned potential is poor for open 4f shells, so it melted Y in place of Tb, and only the DFT relaxation tells the two apart. There Tb is trivalent, with its 4f electrons held in the core, so their levels are left out of the gap. In trials with P alone, no chain of bonds joined the silica to the hafnia in 3 of 16 cells. The shift of such a cell is that of two separate faces with the oxide between them, and not of a bonded gate stack.", "check_against_measurements": "This method missed its check: for six elements, differences between mean shifts were 0.32 V off, where 0.25 was allowed and predicting no change gives 0.44. That supports a large change's direction, and not its size. The other quantities are unchecked. No measured shift was compared for P. No measured shift was compared for Tb.", "limits": "There is no silicon channel, gate metal or fixed charge, and the layer was put at the interface by hand. The potentials have no explicit long-range electrostatics. PET-MAD's energies favour large dipoles more than r²SCAN's do, so it probably exaggerates differences between layers. The slab's free faces can set its gap. The melt's height is fixed by an assumed volume for each oxide, which the added thickness mostly repeats.", "note": "This is one small glass. Its step scatters from glass to glass by 0.6 to 1.2 V, depending on the layer, so only the mean of many is a prediction. A state's shares are as our DFT code divides it among the atoms, and another division would give other shares.", "caution": "Some of these results are doubtful; see the notes after them.", "zero_of_the_shifts": "The blank only adds HfO₂ to HfO₂, which should shift nothing, yet its vacuum step lies 0.26 ± 0.05 V from that of the stack with no layer, for an unknown cause. So the zero of these shifts is unsure by about that much, and those from the blank were mostly more negative than the measured ones.", "threshold_shift_of_all_cells_V": {"mean": -0.314, "standard_error": 0.079, "cells": 126, "mean_from_the_stack_with_no_layer": -0.048}, "r2SCAN": {"vacuum_step_hafnia_less_silica_eV": -1.849, "slab_gap_eV": 3.598, "highest_filled_state_shares": {"Si": 0.02, "O": 0.94, "Hf": 0.01, "Tb": 0.02, "P": 0.03}, "lowest_empty_state_shares": {"Si": 0.0, "O": 0.39, "Hf": 0.61, "Tb": 0.0, "P": 0.0}, "threshold_shift_V": -0.003, "largest_force_left_eV_per_angstrom": 0.109, "dopants": {"P": {"effective_coordination_number": 3.84, "oxygen_bond_angstrom": 1.546, "share_of_its_oxygens_on_Si": 0.0, "share_of_its_oxygens_on_Hf": 0.62}, "Tb": {"effective_coordination_number": 5.03, "oxygen_bond_angstrom": 2.266, "share_of_its_oxygens_on_Si": 0.39, "share_of_its_oxygens_on_Hf": 0.48}}, "Si_O_Si_bridges": 43, "oxygens_on_one_Si": 10, "O_O_bonds": 0}, "structure_from_the_learned_potentials": {"cell_angstrom": [10.5, 10.5, 30.0], "elements": "Si Si Si O O O O O Si O O O O O O O O O Si O Si O O O Si O O O O O Si O Si O O Si Si O Si Si Si O O O Si O O O Si O O Si O Si Si O O O O O O O O Si O O O Si Si O Si Si Hf O O Hf Hf O Hf O O O O O O Hf O Hf O Hf Hf O O Hf Hf O O O O Hf O O Hf O O O O Hf Hf Hf O Hf O O O O O Hf O O O O O Hf O Hf Hf O Hf O O O Hf O Hf O O O O O Hf O O O O O O O Tb P O Tb O O O O P Tb O O Tb Tb O Tb O O", "tags": "1010001100100101101101001010101101011000111101100110110100011001010110001221222122211212222212121222111211211122111121211121212211112222212111211111111111111111111111", "positions_angstrom": [[5.002, 9.529, 10.834], [5.356, 6.507, 6.101], [5.447, 1.739, 9.457], [4.18, 5.397, 5.94], [1.628, 4.806, 5.868], [1.114, 8.47, 8.035], [2.978, 3.81, 12.185], [5.57, 4.182, 12.614], [8.049, 5.33, 6.313], [6.78, 2.412, 8.765], [0.766, 0.525, 15.187], [6.089, 2.103, 6.249], [2.906, 4.525, 8.164], [1.451, 3.606, 14.26], [0.042, 10.028, 6.236], [9.486, 1.506, 10.571], [3.378, 9.579, 10.833], [6.75, 5.894, 5.507], [2.993, 5.58, 9.396], [5.429, 9.416, 12.395], [1.043, 8.726, 6.443], [5.435, 8.193, 10.014], [2.514, 9.02, 5.883], [9.442, 9.755, 8.569], [0.418, 1.754, 9.778], [4.476, 9.098, 7.787], [5.714, 0.32, 10.191], [7.927, 3.803, 6.821], [1.769, 9.796, 12.884], [8.487, 1.21, 7.018], [0.407, 4.68, 10.598], [1.563, 0.943, 10.608], [0.017, 8.71, 9.193], [0.461, 4.674, 12.207], [3.513, 2.834, 6.227], [0.467, 10.13, 13.867], [8.881, 1.272, 12.062], [0.571, 7.324, 5.782], [4.574, 1.642, 6.6], [4.758, 7.742, 8.621], [1.892, 4.636, 13.108], [10.123, 0.724, 13.001], [5.92, 1.174, 13.876], [6.965, 9.489, 14.514], [0.358, 5.767, 6.221], [0.826, 3.28, 9.917], [0.745, 9.044, 10.587], [5.62, 6.753, 7.683], [9.351, 6.058, 8.747], [1.574, 5.72, 10.153], [9.41, 5.006, 9.99], [4.083, 9.208, 6.206], [4.21, 5.212, 10.406], [0.093, 7.743, 15.504], [9.804, 0.37, 7.44], [9.586, 7.449, 9.502], [4.896, 7.964, 5.482], [0.142, 5.61, 7.842], [4.504, 1.344, 8.205], [7.718, 0.165, 12.114], [2.453, 6.097, 13.508], [0.369, 1.413, 8.145], [4.37, 0.25, 5.782], [4.434, 3.997, 11.497], [9.456, 5.36, 5.486], [10.2, 8.765, 14.262], [3.315, 7.041, 8.787], [1.882, 9.988, 11.23], [6.557, 10.305, 13.217], [8.207, 6.273, 7.633], [3.06, 4.377, 6.541], [7.349, 2.369, 7.229], [6.185, 7.607, 18.974], [9.951, 5.218, 24.462], [6.454, 8.024, 24.518], [8.169, 9.975, 20.38], [1.204, 9.176, 24.087], [9.953, 10.468, 24.463], [8.201, 3.925, 24.091], [2.676, 2.446, 17.094], [1.203, 7.706, 22.696], [1.201, 5.181, 22.504], [2.951, 5.218, 24.458], [1.995, 4.919, 16.625], [8.141, 0.704, 18.801], [2.953, 1.342, 22.988], [10.242, 6.202, 15.172], [8.204, 9.175, 24.091], [6.449, 2.775, 24.518], [6.452, 1.339, 22.993], [1.202, 3.926, 24.086], [8.2, 2.454, 22.704], [2.905, 3.832, 20.664], [2.953, 6.592, 22.988], [8.441, 5.054, 20.259], [4.711, 10.431, 22.505], [4.528, 8.819, 18.799], [2.953, 8.028, 24.513], [4.708, 5.182, 22.506], [4.703, 3.925, 24.088], [1.291, 6.402, 18.967], [2.948, 6.34, 20.916], [1.191, 10.234, 20.384], [8.203, 7.705, 22.702], [9.154, 5.703, 18.419], [9.962, 6.387, 20.825], [8.202, 5.178, 22.508], [2.903, 7.638, 19.303], [10.095, 7.612, 18.88], [3.099, 2.338, 19.242], [4.705, 7.706, 22.7], [9.95, 1.339, 22.991], [8.123, 8.206, 19.134], [10.038, 3.828, 20.566], [4.557, 0.916, 18.734], [6.52, 6.012, 20.56], [8.202, 10.429, 22.508], [6.449, 2.027, 18.746], [6.452, 5.216, 24.465], [9.962, 1.007, 20.846], [4.473, 6.32, 18.902], [1.413, 8.927, 18.583], [1.201, 10.431, 22.504], [8.756, 5.63, 16.353], [9.956, 8.027, 24.514], [4.678, 10.19, 20.4], [4.706, 9.176, 24.089], [1.2, 2.454, 22.697], [1.189, 4.993, 20.412], [4.958, 3.417, 19.253], [6.38, 1.031, 20.76], [8.394, 3.948, 15.412], [6.454, 6.589, 22.992], [4.703, 2.456, 22.699], [9.952, 6.59, 22.99], [6.453, 10.466, 24.467], [2.954, 10.468, 24.457], [7.824, 3.428, 19.228], [2.95, 2.778, 24.512], [6.314, 8.951, 20.586], [4.59, 5.016, 20.399], [2.998, 1.094, 20.863], [9.953, 2.777, 24.515], [10.053, 9.048, 20.385], [2.892, 9.048, 20.743], [8.466, 2.57, 12.943], [1.361, 1.019, 18.834], [0.189, 3.007, 16.785], [10.187, 2.676, 14.596], [6.327, 7.054, 16.146], [6.711, 6.089, 17.34], [5.771, 10.479, 16.0], [4.788, 2.7, 10.552], [1.404, 3.649, 18.745], [9.744, 7.923, 16.897], [7.502, 6.791, 15.2], [1.606, 3.603, 17.128], [3.305, 7.788, 14.497], [4.991, 6.807, 15.483], [6.323, 8.401, 16.936], [2.069, 10.34, 16.817], [6.679, 3.183, 14.108], [3.773, 9.782, 15.686], [9.847, 2.262, 19.035], [1.636, 8.187, 15.801], [6.399, 1.92, 16.795]]}, "structure_after_r2SCAN": {"cell_angstrom": [10.5, 10.5, 30.0], "elements": "Si Si Si O O O O O Si O O O O O O O O O Si O Si O O O Si O O O O O Si O Si O O Si Si O Si Si Si O O O Si O O O Si O O Si O Si Si O O O O O O O O Si O O O Si Si O Si Si Hf O O Hf Hf O Hf O O O O O O Hf O Hf O Hf Hf O O Hf Hf O O O O Hf O O Hf O O O O Hf Hf Hf O Hf O O O O O Hf O O O O O Hf O Hf Hf O Hf O O O Hf O Hf O O O O O Hf O O O O O O O Tb P O Tb O O O O P Tb O O Tb Tb O Tb O O", "tags": "1010001100100101101101001010101101011000111101100110110100011001010110001221222122211212222212121222111211211122111121211121212211112222212111211111111111111111111111", "positions_angstrom": [[5.024, 9.518, 10.772], [5.356, 6.507, 6.101], [5.461, 1.73, 9.442], [4.18, 5.397, 5.94], [1.628, 4.806, 5.868], [1.114, 8.47, 8.035], [3.028, 3.823, 12.054], [5.622, 4.19, 12.584], [8.049, 5.33, 6.313], [6.78, 2.412, 8.765], [0.828, 0.578, 14.974], [6.089, 2.103, 6.249], [2.906, 4.525, 8.164], [1.725, 3.651, 14.213], [0.042, 10.028, 6.236], [9.485, 1.512, 10.45], [3.408, 9.567, 10.701], [6.75, 5.894, 5.507], [3.019, 5.574, 9.397], [5.394, 9.386, 12.356], [1.043, 8.726, 6.443], [5.473, 8.169, 10.0], [2.514, 9.02, 5.883], [9.442, 9.755, 8.569], [0.439, 1.782, 9.736], [4.476, 9.098, 7.787], [5.746, 0.307, 10.162], [7.927, 3.803, 6.821], [1.897, 9.855, 12.77], [8.487, 1.21, 7.018], [0.427, 4.683, 10.606], [1.61, 0.979, 10.536], [0.017, 8.71, 9.193], [0.515, 4.591, 12.227], [3.513, 2.834, 6.227], [0.537, 10.15, 13.68], [8.879, 1.232, 11.923], [0.571, 7.324, 5.782], [4.574, 1.642, 6.6], [4.758, 7.742, 8.621], [2.037, 4.687, 13.026], [10.175, 0.699, 12.79], [5.995, 1.141, 13.742], [7.107, 9.474, 14.347], [0.358, 5.767, 6.221], [0.839, 3.304, 9.891], [0.759, 9.074, 10.569], [5.62, 6.753, 7.683], [9.351, 6.058, 8.747], [1.61, 5.715, 10.185], [9.43, 5.024, 10.011], [4.083, 9.208, 6.206], [4.29, 5.224, 10.352], [0.353, 7.74, 15.173], [9.804, 0.37, 7.44], [9.594, 7.448, 9.504], [4.896, 7.964, 5.482], [0.142, 5.61, 7.842], [4.504, 1.344, 8.205], [7.739, 0.099, 11.946], [2.602, 6.176, 13.28], [0.369, 1.413, 8.145], [4.37, 0.25, 5.782], [4.513, 4.009, 11.448], [9.456, 5.36, 5.486], [10.292, 8.766, 14.009], [3.315, 7.041, 8.787], [1.935, 10.022, 11.124], [6.608, 10.279, 13.084], [8.207, 6.273, 7.633], [3.06, 4.377, 6.541], [7.349, 2.369, 7.229], [6.517, 7.61, 18.614], [10.292, 5.198, 24.08], [6.795, 8.005, 24.135], [8.494, 9.989, 19.996], [1.546, 9.156, 23.704], [10.294, 10.448, 24.081], [8.543, 3.906, 23.709], [2.969, 2.448, 16.706], [1.544, 7.686, 22.314], [1.542, 5.162, 22.122], [3.293, 5.198, 24.075], [2.409, 4.971, 16.371], [8.434, 0.712, 18.397], [3.294, 1.322, 22.605], [10.528, 6.19, 14.872], [8.546, 9.155, 23.708], [6.791, 2.756, 24.136], [6.793, 1.319, 22.611], [1.543, 3.906, 23.703], [8.541, 2.435, 22.322], [3.248, 3.824, 20.292], [3.295, 6.572, 22.605], [8.77, 5.053, 19.914], [5.052, 10.412, 22.123], [4.858, 8.835, 18.423], [3.295, 8.008, 24.131], [5.049, 5.162, 22.124], [5.044, 3.906, 23.706], [1.612, 6.407, 18.618], [3.285, 6.335, 20.534], [1.516, 10.228, 20.01], [8.544, 7.685, 22.319], [9.433, 5.726, 18.087], [10.295, 6.38, 20.461], [8.543, 5.159, 22.125], [3.234, 7.643, 18.924], [10.417, 7.614, 18.546], [3.438, 2.35, 18.852], [5.046, 7.686, 22.317], [10.292, 1.32, 22.608], [8.449, 8.216, 18.806], [10.373, 3.828, 20.195], [4.924, 0.919, 18.306], [6.851, 6.008, 20.208], [8.543, 10.41, 22.126], [6.788, 2.076, 18.368], [6.793, 5.196, 24.082], [10.286, 1.001, 20.463], [4.805, 6.328, 18.542], [1.72, 8.928, 18.234], [1.542, 10.411, 22.121], [9.007, 5.668, 16.04], [10.297, 8.008, 24.132], [5.013, 10.2, 20.008], [5.047, 9.156, 23.706], [1.542, 2.435, 22.314], [1.53, 4.98, 20.032], [5.291, 3.422, 18.892], [6.71, 1.047, 20.382], [8.638, 3.971, 15.179], [6.795, 6.57, 22.609], [5.044, 2.437, 22.316], [10.293, 6.571, 22.607], [6.794, 10.446, 24.084], [3.295, 10.449, 24.074], [8.148, 3.444, 18.881], [3.292, 2.758, 24.129], [6.636, 8.965, 20.221], [4.922, 5.021, 20.021], [3.354, 1.098, 20.466], [10.294, 2.758, 24.133], [10.379, 9.052, 20.037], [3.229, 9.045, 20.367], [8.472, 2.513, 12.813], [1.688, 1.024, 18.476], [0.483, 3.102, 16.471], [10.358, 2.76, 14.283], [6.63, 7.135, 15.763], [6.971, 6.114, 16.937], [5.955, 10.508, 15.871], [4.831, 2.687, 10.54], [1.752, 3.645, 18.39], [10.046, 7.932, 16.585], [7.806, 6.851, 14.834], [1.935, 3.642, 16.753], [3.601, 7.958, 14.043], [5.282, 6.981, 15.106], [6.669, 8.431, 16.64], [2.272, 10.375, 16.471], [6.754, 3.159, 14.104], [4.003, 9.827, 15.38], [10.18, 2.284, 18.641], [1.877, 8.27, 15.386], [6.68, 2.072, 16.405]]}, "notes_on_the_results": {"known_limit": "Where our DFT code holds a lanthanide's 4f shell in the core, it uses pslibrary's PAW files with an added f projector. That projector was set by agreement with VASP, so a repeat in VASP isn't wholly independent. "}, "run_times": ["melt and quench of 2 cells with the learned potential PET-MAD, 64 runs (166 atoms): 2,420 to 5,360 s each on 4 vCPUs (AMD EPYC, Intel Xeon).", "r²SCAN relaxation in our DFT code, 128 runs (166 atoms): 146 to 1,028 s each on 16 vCPUs (AMD EPYC, Intel Xeon).", "HSE06 single point in our DFT code, 4 runs (166 atoms): 544 to 955 s each on 16 vCPUs (AMD EPYC, Intel Xeon)."]}